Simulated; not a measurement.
{"formula": "LuNi2Si2", "space_group": "I4/mmm", "property": "plasma frequency and Fermi velocity", "method": {"name": "r²SCAN", "program": "The DFT code and BoltzTraP2 26.3.1", "known_error": "In our tests on 28 metals, its plasma frequencies missed the measured ones by 13% in the median and were mostly too high, most of all in the magnets Fe and FeSn, at 1.7 and 2.6 times the measured."}, "notes": ["BoltzTraP2 interpolated the bands from 264 irreducible k-points. The sums over the Fermi surface are at 300 K, without spin–orbit coupling. The plasma frequency is Drude's, unscreened. All electrons are taken to have one mean free path λ, which isn't calculated. Correlations that make electrons heavier are left out."], "values": {"plasma_frequency_eV": 5.16, "rms_fermi_velocity_1e5_m_per_s": 4.79, "resistivity_times_mean_free_path_1e-16_ohm_m2": 9.76, "lowest_plasma_frequency_eV": 4.64, "highest_plasma_frequency_eV": 6.06, "resistivity_times_mean_free_path_along_best_axis_1e-16_ohm_m2": 7.47, "resistivity_times_mean_free_path_along_worst_axis_1e-16_ohm_m2": 11.5}, "structure": {"cell": {"a": 3.884, "c": 9.451}, "sites": [["Lu", "2a", 0, 0, 0], ["Ni", "4d", 0, 0.5, 0.25], ["Si", "4e", 0, 0, 0.3747]], "relaxed_in": "r²SCAN", "starting_structure": "a calculated one from the Materials Project"}, "ground_state": {"method": "r²SCAN", "program": "dft", "energy_above_hull_meV_per_atom": 0, "magnetic_order": "none"}, "notes_on_the_results": {"notes": ["The plasma frequency is 4.64 eV in the ab plane and 6.06 along c, with a root mean square of 5.16. On their own k-mesh, these sums have 0.63 states per eV and atom at the Fermi level.", "The resistivity times λ is 11.5 × 10⁻¹⁶ Ω m² in the ab plane and 7.47 along c, with a harmonic mean of 9.76."]}, "run_times": {"this_property": ["r²SCAN single point with band energies, 3 runs (5 atoms, 600 k-points): from 6 s (bands at 100 k-points) to 13 s (bands at 320 k-points) on 4 vCPUs (AMD EPYC), summing to 30 s.", "BoltzTraP2, band interpolation and Boltzmann transport, 2 runs (5 atoms, 4 bands): 7 s (264 irreducible k-points) and 9 s (100 irreducible k-points) on 4 vCPUs (AMD EPYC).", "Together these used 3.1 vCPU-minutes."]}}